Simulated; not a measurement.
{"formula": "LiInBr4", "space_group": "P-42c", "property": "band gap", "method": {"name": "HSE06, without phonons or spin–orbit coupling, but for the values that name the coupling", "program": "dft"}, "notes": ["The change that spin–orbit coupling makes to the gap is from HSE06 made self-consistent with it."], "values": {"band_gap_eV": 4.08, "gap_type": "direct", "valence_top_at": "Γ", "conduction_bottom_at": "Γ", "least_direct_gap_eV": 4.08, "band_gap_with_spin_orbit_eV": 3.92, "least_direct_gap_with_spin_orbit_eV": 3.92}, "structure": {"cell": {"a": 5.735, "c": 11.373}, "sites": [["Li", "2e", 0, 0, 0], ["In", "2b", 0.5, 0, 0.25], ["Br", "8n", 0.2622, 0.252, 0.6224]], "relaxed_in": "r²SCAN+rVV10", "starting_structure": "a calculated one, made by putting other elements into a structure from the Materials Project or the Crystallography Open Database and relaxing it with the learned potential PET-OMat"}, "ground_state": {"method": "r²SCAN+rVV10", "program": "dft", "energy_above_hull_meV_per_atom": 45, "band_gap_eV": 3.35, "magnetic_order": "none"}, "notes_on_the_results": {"on_the_method": {"known_error": "In our tests on ten ionic halides to which it gave 4 to 6 eV, HSE06 was 1.1 to 2.6 eV narrower than the measured band gap."}}, "run_times": {"this_property": ["HSE06 single point with band energies, 2 runs (12 atoms): 15 s (18 k-points, bands at 7 k-points) and 21 s (8 k-points, bands at 6 k-points) on 16 vCPUs.", "r²SCAN+SOC single point with band energies (12 atoms, 16 k-points, with a search for the band edges over many further k-points): 13 s on 16 vCPUs (Intel Xeon).", "HSE06+SOC single point (12 atoms, 8 k-points): 37 s on 16 vCPUs (Intel Xeon).", "r²SCAN single point, 2 runs (12 atoms): 14 s (100 k-points) and 18 s (32 k-points) on 4 vCPUs (Intel Xeon).", "r²SCAN single point with band energies, 2 runs (12 atoms, 32 k-points): 39 s (bands at 20 k-points) and 43 s (bands at 42 k-points) on 4 vCPUs (Intel Xeon).", "Together these used 31 vCPU-minutes."]}}